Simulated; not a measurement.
{"formula": "Y4AsTeSe2", "space_group": "P2/m", "property": "optical response and colour of a metal", "method": {"name": "r²SCAN+rVV10", "program": "dft", "known_error": "In our tests on 21 metals, its reflectance near 633 nm missed the measured one by 4 percentage points in the median, but by 19 to 28 in copper, TiN and AuAl₂, and in an earlier test by 38 in VN."}, "notes": ["The spectrum is that of independent particles, without local fields or spin–orbit coupling. The free electrons' damping isn't calculated, but taken as 0.1 eV. The transitions between bands are smeared by 0.1 eV, and their lifetimes, which would smooth peaks and dips, are left out.", "A reflectance is a flat surface's at normal incidence, and the colour is that of its mirror reflection in daylight. They and ε are means over polarisations. The film is free-standing and has that mean ε, and the sunlight is AM1.5G. The sphere is far smaller than the wavelength, and a value for a range is a mean over photon energy. The dip is the lowest clear local minimum from 390 to 750 nm, and its place is only rough.", "The lowest plasmon is taken as the first energy at which ε₁ rises through zero with an ε₂ under 2, or under 5 if that zero is sharp. The strongest peak of energy loss can lie far higher."], "values": {"unscreened_plasma_energy_of_free_electrons_eV": 3.98, "least_unscreened_plasma_energy_over_polarisations_eV": 3.24, "polarisation_of_plasmon_and_onset": "in the direction in which the crystal conducts best", "lowest_plasmon_eV": 2.03, "interband_onset_eV": null, "width_of_clear_window_above_plasmon_eV": 0.0, "reflectance_percent": {"450 nm": 19, "550 nm": 15, "633 nm": 36, "650 nm": 43}, "permittivity_at_633_nm": {"ε1": -1.2, "ε2": 3.3}, "dip_in_reflectance": {"wavelength_nm": 550, "reflectance_percent": 15}, "interband_ε2": {"0.5 eV": 34, "0.75 eV": 10, "1 eV": 13, "1.25 eV": 13, "1.5 eV": 6.5, "2 eV": 3.0, "3 eV": 3.9, "5 eV": 8.5}, "plasmonic_quality_−ε1/ε2_at_633_nm": 0.35, "colour_CIELAB": {"L*": 51, "a*": 20, "b*": 0, "C*": 20}, "sunlight_absorbed_by_an_opaque_piece_percent": 50, "daylight_through_a_10_nm_film_percent": 73, "width_of_hyperbolic_range_eV": 0.13, "absorption_of_a_small_sphere_in_water_um2_per_um3": {"400 to 700 nm": 23, "700 to 1350 nm": 16}, "mean_interband_ε2_from_800_to_2500_nm": 13}, "structure": {"cell": {"a": 7.128, "b": 4.13, "c": 7.26, "beta": 109.28}, "sites": [["Y", "2m", 0.263, 0, 0.7767], ["Y", "2n", 0.2474, 0.5, 0.2296], ["As", "1a", 0, 0, 0], ["Te", "1f", 0, 0.5, 0.5], ["Se", "1e", 0.5, 0.5, 0], ["Se", "1g", 0.5, 0, 0.5]], "relaxed_in": "r²SCAN+rVV10", "starting_structure": "a calculated one from the Alexandria database"}, "ground_state": {"method": "r²SCAN+rVV10", "program": "dft", "energy_above_hull_meV_per_atom": 36, "magnetic_order": "none"}, "notes_on_the_results": {"notes": ["The free electrons' plasma energy is 3.98 eV (4.3 along b, 4.3 at 4° from a and 3.2 nearly perpendicular to the ab plane). The plasmon is given for light polarised in the direction in which the crystal conducts best. With the transitions between bands, the lowest plasmon lies at 2.03 eV, where that polarisation's ε₁ rises through zero and ε₂, with the free electrons' part, is 1.8.", "Up to 8 eV, the mean ε₂ of the transitions between bands has local peaks of 17 at 1.1 eV and 8.7 at 5.6 eV. For light polarised in the direction in which the crystal conducts best, the ε₂ of the transitions between bands is already over 1 at 0.3 eV, the lowest energy that is looked at, so no onset is given. It is over 1 at the plasmon, so no clear window, in which it would stay under 1, opens there.", "At 633 nm, depending on the polarisation, the reflectance runs from 31 to 40%, a contrast of 9 points.", "Between 0.5 and 5 eV, a small sphere of it in water absorbs with its most prominent peak at 1.78 eV, where its cross-section for each volume is 58 μm² per μm³ and ε is −2.9 + 2.3i for the polarisation that absorbs most. The sphere's plasmon needs ε₁ near −3.5 and a small ε₂.", "From 0.81 eV to 0.94 eV the crystal is hyperbolic: ε₁ is negative for one polarisation and positive for another, and in both larger in size than ε₂. The loss matters least at 0.86 eV, where ε is −33 + 9.1i along b and 14 + 11i perpendicular to the ab plane. Its lower end is set by the positive ε₁, and just beyond it ε is 7.7 + 7.7i perpendicular to the ab plane. Its upper end is set by the positive ε₁, and just beyond it ε is 19 + 19i perpendicular to the ab plane."]}, "run_times": {"this_property": ["r²SCAN+rVV10 single point with independent-particle optics (8 atoms, 288 k-points, 72-point k-mesh for the optics, 131 bands, k·p interpolation between the k-points): 38 s on 16 vCPUs (AMD EPYC)."]}}